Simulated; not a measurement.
{"formula": "TcP3", "space_group": "Pnma", "property": "surface energy and band edges", "of": {"face": "(2 0 1)", "termination": "P, with P at 0.12 Å, P at 0.21 Å and P at 0.48 Å beneath it as cut"}, "method": {"name": "r²SCAN on a slab, with HSE06 for the band edges that are marked so", "program": "dft", "known_error": "In our tests on ten faces, ionisation energies were on average 0.4 eV off in HSE06 and 0.8 in r²SCAN, and up to 1.1 and 1.7 too low (MgO), and seven faces' affinities 0.3 and 0.4 eV off on average, and up to 0.9 and 1.2; the surface energy is untested."}, "notes": ["The band edges given are the crystal's own.", "Broken P–P bonds may be left dangling, and a face that rebonds can have a far lower energy and other band edges.", "The surface stress is rough: in our test on one face of a metal, it went from 0.8 to 1.9 N/m with the mesh and the thickness.", "The cut breaks 13.9 P–P (2.21 to 2.23 Å) and 3.5 Tc–P (2.37 Å) bonds per nm², for the two new faces together.", "The slab is bare and stoichiometric. A learned potential (PET-OMat) chose its cut and starting positions, from which r²SCAN relaxed it, with its middle held. A reconstruction may have been missed."], "caution": "Some of these results are doubtful; see the notes after them.", "values": {"surface_energy_J_per_m2": 1.63, "ionisation_energy_eV": 5.28, "electron_affinity_eV": 4.77, "ionisation_energy_hse06_eV": 5.7, "electron_affinity_hse06_eV": 4.76, "work_function_eV": 4.94, "gap_at_face_eV": 0.0, "tensile_surface_stress_averaged_over_directions_N_per_m": 1.4, "outer_atoms_move_out_from_slab_middle_A": {"P": -0.47}}, "structure": {"cell": {"a": 15.386, "b": 3.118, "c": 5.14}, "sites": [["Tc", "4c", 0.1504, 0.25, 0.1501], ["P", "4c", 0.0127, 0.25, 0.3531], ["P", "4c", 0.2934, 0.25, 0.9788], ["P", "4c", 0.3817, 0.25, 0.322]], "relaxed_in": "r²SCAN", "starting_structure": "a calculated one from the Materials Project", "slab": {"atoms": 160, "thickness_A": 21.4, "surface_cell": {"a": 6.24, "b": 18.5, "gamma": 90.0}}}, "ground_state": {"method": "r²SCAN", "program": "dft", "energy_above_hull_meV_per_atom": 0, "magnetic_order": "none"}, "notes_on_the_results": {"notes": ["Relaxing forms new P–P bonds of 2.22 Å in place of severed ones, and doubles the face's cell.", "The face has states of its own at the Fermi level. Moments or a larger reconstruction could open a gap and lower the energy.", "HSE06 was run on a mesh that is coarse for a slab with no gap, so its band edges are less sure.", "The remaining notes are on the crystal's structure and ground state.", "Learned potentials relaxed some other structures of this formula and put them higher, and DFT didn't calculate them, so one may still be lower.", "At its size, the gap in r²SCAN is typically 20 to 40% too narrow, by our tests, and can be under half the real one."]}, "run_times": {"this_property": ["The learned potential PET-OMat, first guess at the structure, which DFT may not use (16 atoms): 10 s on 4 vCPUs (AMD EPYC).", "The learned potential PET-OMat, screening and relaxations of candidate slabs, 3 runs (at most 128 atoms): from 61 s (1 face) to 8.3 min (13 faces) on 16 vCPUs (AMD EPYC), summing to 11 min.", "r²SCAN relaxation in a fixed cell, 8 runs (cell with vacuum): from 10 s (16 atoms, 40 k-points, 5 steps) to 6.3 min (160 atoms, 12 k-points, 8 steps) on 16 vCPUs (AMD EPYC), summing to 15 min.", "r²SCAN single point, 12 runs: from 17 s (32 atoms, 54 k-points, cell with vacuum) to 3.9 min (160 atoms, 27 k-points, cell with vacuum) on 16 vCPUs (AMD EPYC), summing to 14 min.", "r²SCAN single point, 3 runs (16 atoms): from 13 s (162 k-points) to 22 s (54 k-points, cell with vacuum) on 4 vCPUs (AMD EPYC), summing to 51 s.", "HSE06 single point with band energies (16 atoms, 70 k-points, bands at 3 k-points): 21 s on 16 vCPUs (AMD EPYC).", "r²SCAN single point with band energies, 2 runs (16 atoms, bands at 1 k-point): 8 s (72 k-points) and 11 s (70 k-points) on 4 vCPUs (AMD EPYC).", "r²SCAN single point with band energies (32 atoms, 54 k-points, bands at 37 k-points, cell with vacuum): 37 s on 16 vCPUs (AMD EPYC).", "HSE06 single point, 3 runs (cell with vacuum): from 26 s (16 atoms, 24 k-points) to 13 min (96 atoms, 8 k-points) on 16 vCPUs (AMD EPYC), summing to 20 min.", "Together these used 16 vCPU-hours.", "These runs were for 4 cuts of its faces together."]}}